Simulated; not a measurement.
{"material": "amorphous SiO₂/largely crystalline HfO₂ with an oxide layer of 50% Lu and 50% Nd", "family": "dipole layers between amorphous silica and largely crystalline hafnia", "design": {"dopant": "Lu", "codopant": "Nd", "share": 50}, "added_cations_1e14_per_cm2": {"Lu": 3.63, "Nd": 3.63}, "method": "Learned potentials made this structure. NEP89 quenched the two films, and PET-MAD relaxed them, and then, with every mass set to 25 u, melted the middle of the stack at 5000 K, held it at 3200 K for 4.5 ps, cooled it to 1400 K in 9 ps and then to 100 K, and relaxed it. r²SCAN in our DFT code at 500 eV (PAW, Γ point, dipole correction) then relaxed it for up to 12 steps, towards 0.12 eV/Å. Atoms tagged 0 stayed where the potentials put them, and those tagged 2 moved as one body. The undoped stacks' and crystalline oxides' values were calculated beforehand in our DFT code, with the same PAW files. A threshold shift is the vacuum step of a blank, which is the same stack with a layer of HfO₂, less this stack's. The learned potential is poor for open 4f shells, so it melted La in place of Nd, and only the DFT relaxation tells the two apart. There Nd is trivalent, with its 4f electrons held in the core, so their levels are left out of the gap.", "check_against_measurements": "This method missed its check: for six elements, differences between mean shifts were 0.32 V off, where 0.25 was allowed and predicting no change gives 0.44. That supports a large change's direction, and not its size. The other quantities are unchecked. No measured shift was compared for Lu. No measured shift was compared for Nd.", "limits": "There is no silicon channel, gate metal or fixed charge, and the layer was put at the interface by hand. The potentials have no explicit long-range electrostatics. PET-MAD's energies favour large dipoles more than r²SCAN's do, so it probably exaggerates differences between layers. The slab's free faces can set its gap. The melt's height is fixed by an assumed volume for each oxide, which the added thickness mostly repeats.", "note": "This is one small glass. Its step scatters from glass to glass by 0.6 to 1.2 V, depending on the layer, so only the mean of many is a prediction. A state's shares are as our DFT code divides it among the atoms, and another division would give other shares.", "caution": "Some of these results are doubtful; see the notes after them.", "zero_of_the_shifts": "The blank only adds HfO₂ to HfO₂, which should shift nothing, yet its vacuum step lies 0.26 ± 0.05 V from that of the stack with no layer, for an unknown cause. So the zero of these shifts is unsure by about that much, and those from the blank were mostly more negative than the measured ones.", "threshold_shift_of_all_cells_V": {"mean": -0.295, "standard_error": 0.064, "cells": 128, "mean_from_the_stack_with_no_layer": -0.03}, "r2SCAN": {"vacuum_step_hafnia_less_silica_eV": -0.495, "slab_gap_eV": 3.895, "highest_filled_state_shares": {"O": 0.84, "Si": 0.04, "Hf": 0.0, "Lu": 0.12, "Nd": 0.0}, "lowest_empty_state_shares": {"O": 0.4, "Si": 0.0, "Hf": 0.6, "Lu": 0.0, "Nd": 0.0}, "threshold_shift_V": -0.473, "largest_force_left_eV_per_angstrom": 0.1, "dopants": {"Lu": {"effective_coordination_number": 4.84, "oxygen_bond_angstrom": 2.173, "share_of_its_oxygens_on_Si": 0.83, "share_of_its_oxygens_on_Hf": 0.39}, "Nd": {"effective_coordination_number": 5.94, "oxygen_bond_angstrom": 2.407, "share_of_its_oxygens_on_Si": 0.38, "share_of_its_oxygens_on_Hf": 0.62}}, "Si_O_Si_bridges": 37, "oxygens_on_one_Si": 21, "O_O_bonds": 0}, "structure_from_the_learned_potentials": {"cell_angstrom": [10.5, 10.5, 29.0], "elements": "O O O Si O O Si O O Si Si Si O O Si Si O Si O Si O Si Si Si O O Si O Si O O O Si Si O O Si O O Si O O Si O O O O O O O O O O Si O Si Si O O Si O O O O O O O O Si O O O O Hf Hf O O O O O O O O Hf Hf O O Hf O O O Hf O O O O Hf Hf O O O O Hf O Hf O O O Hf O Hf Hf O O O O O Hf Hf Hf O O O Hf Hf O O Hf O Hf O O O Hf O Hf O O O O Hf O Hf O Lu O O O Lu O O Nd O Lu O Nd O Nd O Nd O O Lu O", "tags": "01101111001111000100001000001101110101111011110100001100111001111000101021211221222121121211111111222211122221221211122112212211122222112112221111111111111111111111", "positions_angstrom": [[9.99, 1.163, 5.248], [8.037, 8.827, 10.376], [3.588, 5.821, 12.673], [6.334, 0.602, 7.038], [10.069, 7.972, 9.163], [9.197, 2.164, 12.646], [8.201, 0.935, 12.423], [1.298, 5.417, 10.5], [8.33, 4.993, 7.741], [7.31, 4.896, 9.005], [1.095, 2.615, 8.745], [4.445, 8.814, 9.746], [9.24, 6.647, 11.182], [0.271, 3.038, 9.974], [10.016, 8.405, 7.629], [2.273, 7.023, 6.858], [2.165, 5.665, 5.96], [6.813, 4.9, 11.994], [5.89, 4.426, 8.324], [10.462, 2.546, 6.037], [2.137, 4.033, 8.03], [7.879, 7.685, 5.815], [2.132, 0.793, 13.113], [8.198, 4.75, 6.124], [9.816, 9.944, 7.128], [5.176, 10.099, 6.486], [4.969, 8.501, 6.708], [7.59, 0.715, 6.02], [6.012, 7.925, 15.316], [7.476, 6.508, 9.322], [8.616, 7.689, 7.252], [7.677, 0.828, 10.857], [0.678, 8.905, 14.452], [8.703, 7.412, 9.895], [2.608, 6.528, 8.383], [8.002, 5.305, 12.986], [9.007, 10.452, 5.803], [0.556, 4.636, 13.749], [5.729, 3.993, 12.8], [1.547, 3.584, 14.564], [2.714, 4.738, 14.961], [3.49, 7.952, 6.264], [4.329, 6.168, 11.287], [7.457, 4.23, 10.523], [2.286, 1.598, 9.007], [4.742, 2.818, 14.929], [8.546, 9.016, 5.051], [5.222, 6.81, 14.498], [6.987, 0.029, 8.403], [0.841, 7.789, 6.907], [8.214, 6.169, 5.281], [1.482, 3.083, 5.677], [4.226, 1.664, 10.919], [7.092, 10.11, 9.988], [6.249, 7.796, 5.97], [5.566, 3.624, 6.925], [2.43, 5.333, 9.434], [3.929, 7.632, 10.721], [1.841, 0.693, 11.499], [2.477, 4.132, 6.445], [10.492, 2.224, 7.62], [8.612, 9.937, 13.009], [5.657, 9.589, 10.488], [3.276, 9.907, 9.621], [3.613, 0.388, 13.476], [5.664, 2.043, 7.238], [4.088, 3.887, 6.297], [4.992, 8.235, 8.297], [2.981, 0.871, 10.328], [6.736, 4.058, 5.877], [3.876, 5.088, 10.126], [9.41, 3.754, 5.694], [3.608, 0.363, 21.935], [9.081, 0.437, 19.908], [2.195, 5.62, 22.42], [10.161, 5.557, 19.64], [10.342, 9.099, 20.222], [8.816, 2.121, 23.9], [8.818, 9.117, 23.901], [2.423, 5.619, 20.335], [1.08, 0.37, 22.135], [6.331, 3.871, 22.135], [0.758, 9.121, 23.947], [6.312, 5.782, 18.152], [10.112, 0.369, 23.527], [7.656, 1.803, 16.133], [1.824, 7.936, 15.061], [2.196, 9.12, 22.42], [7.417, 4.077, 18.147], [8.817, 5.621, 23.902], [7.69, 9.283, 20.123], [8.786, 3.839, 19.702], [5.827, 9.51, 15.192], [5.925, 7.527, 16.915], [7.651, 5.612, 20.301], [9.974, 3.482, 18.009], [9.193, 7.246, 19.87], [3.764, 0.59, 19.752], [8.859, 7.364, 21.942], [3.566, 9.118, 23.893], [8.86, 0.365, 21.944], [0.758, 2.121, 23.948], [8.973, 7.77, 16.564], [10.332, 0.352, 18.28], [4.753, 4.802, 14.55], [6.332, 0.372, 22.134], [3.607, 3.867, 21.937], [1.079, 3.87, 22.132], [4.86, 7.37, 23.522], [2.268, 3.667, 18.238], [7.448, 9.121, 22.428], [2.194, 2.121, 22.419], [2.43, 7.587, 18.25], [6.006, 2.12, 23.948], [7.93, 7.144, 18.288], [9.944, 9.179, 15.48], [5.498, 7.554, 19.436], [4.859, 0.369, 23.52], [10.112, 3.869, 23.526], [6.508, 8.978, 18.435], [2.341, 2.091, 20.309], [1.081, 7.369, 22.134], [6.333, 7.371, 22.136], [3.472, 3.841, 19.813], [4.86, 3.87, 23.521], [6.006, 5.619, 23.949], [7.742, 2.01, 20.195], [1.194, 9.237, 18.734], [4.73, 2.356, 19.326], [7.446, 2.121, 22.426], [3.565, 2.118, 23.89], [3.566, 5.621, 23.892], [0.759, 5.619, 23.946], [10.112, 7.369, 23.526], [10.239, 2.166, 20.141], [3.601, 7.193, 19.794], [3.609, 7.366, 21.935], [2.703, 9.153, 20.249], [10.376, 7.807, 18.053], [8.857, 3.868, 21.944], [7.447, 5.621, 22.428], [6.006, 9.122, 23.948], [0.935, 2.117, 18.557], [2.355, 0.462, 18.322], [1.788, 6.411, 13.603], [5.709, 4.83, 16.372], [7.661, 7.779, 14.882], [7.928, 9.532, 17.158], [8.579, 7.776, 12.847], [0.134, 7.861, 13.262], [1.057, 10.37, 13.894], [5.679, 2.4, 17.018], [4.566, 5.308, 18.987], [7.737, 10.413, 15.105], [5.943, 6.183, 11.482], [9.957, 4.206, 11.652], [5.189, 10.41, 18.529], [1.045, 5.618, 17.668], [9.661, 5.915, 16.228], [8.975, 3.679, 15.835], [1.965, 2.409, 13.53], [6.895, 1.145, 13.391], [4.992, 1.817, 12.932], [0.773, 3.076, 15.866]]}, "structure_after_r2SCAN": {"cell_angstrom": [10.5, 10.5, 29.0], "elements": "O O O Si O O Si O O Si Si Si O O Si Si O Si O Si O Si Si Si O O Si O Si O O O Si Si O O Si O O Si O O Si O O O O O O O O O O Si O Si Si O O Si O O O O O O O O Si O O O O Hf Hf O O O O O O O O Hf Hf O O Hf O O O Hf O O O O Hf Hf O O O O Hf O Hf O O O Hf O Hf Hf O O O O O Hf Hf Hf O O O Hf Hf O O Hf O Hf O O O Hf O Hf O O O O Hf O Hf O Lu O O O Lu O O Nd O Lu O Nd O Nd O Nd O O Lu O", "tags": "01101111001111000100001000001101110101111011110100001100111001111000101021211221222121121211111111222211122221221211122112212211122222112112221111111111111111111111", "positions_angstrom": [[9.99, 1.163, 5.248], [8.035, 8.826, 10.389], [3.5, 5.742, 12.581], [6.334, 0.602, 7.038], [10.035, 7.947, 9.165], [9.244, 2.292, 12.602], [8.254, 1.082, 12.286], [1.238, 5.408, 10.423], [8.33, 4.993, 7.741], [7.31, 4.896, 9.005], [1.111, 2.563, 8.74], [4.486, 8.801, 9.754], [9.116, 6.6, 11.174], [0.343, 2.925, 10.022], [10.016, 8.405, 7.629], [2.273, 7.023, 6.858], [2.165, 5.665, 5.96], [6.807, 4.76, 11.982], [5.89, 4.426, 8.324], [10.462, 2.546, 6.037], [2.137, 4.033, 8.03], [7.879, 7.685, 5.815], [2.17, 0.705, 12.926], [8.198, 4.75, 6.124], [9.816, 9.944, 7.128], [5.176, 10.099, 6.486], [4.969, 8.501, 6.708], [7.59, 0.715, 6.02], [5.962, 7.906, 14.98], [7.416, 6.518, 9.288], [8.616, 7.689, 7.252], [7.784, 0.896, 10.716], [0.703, 8.912, 14.244], [8.652, 7.395, 9.868], [2.608, 6.528, 8.383], [8.02, 4.917, 13.011], [9.007, 10.452, 5.803], [0.514, 4.431, 13.584], [5.618, 3.911, 12.671], [1.567, 3.414, 14.39], [2.608, 4.637, 14.861], [3.49, 7.952, 6.264], [4.349, 6.112, 11.26], [7.515, 4.192, 10.483], [2.309, 1.534, 8.862], [4.714, 2.76, 14.828], [8.546, 9.016, 5.051], [5.131, 6.76, 14.244], [6.987, 0.029, 8.403], [0.841, 7.789, 6.907], [8.214, 6.169, 5.281], [1.482, 3.083, 5.677], [4.192, 1.66, 10.807], [7.113, 10.138, 9.975], [6.249, 7.796, 5.97], [5.566, 3.624, 6.925], [2.413, 5.307, 9.398], [4.016, 7.604, 10.725], [1.797, 0.634, 11.335], [2.477, 4.132, 6.445], [10.492, 2.224, 7.62], [8.719, 10.114, 12.861], [5.682, 9.623, 10.492], [3.297, 9.854, 9.564], [3.622, 0.168, 13.219], [5.664, 2.043, 7.238], [4.088, 3.887, 6.297], [4.992, 8.235, 8.297], [2.979, 0.832, 10.211], [6.736, 4.058, 5.877], [3.855, 5.062, 10.087], [9.41, 3.754, 5.694], [3.49, 0.433, 21.506], [9.024, 0.515, 19.463], [2.078, 5.689, 21.991], [10.012, 5.656, 19.314], [10.279, 9.216, 19.813], [8.698, 2.191, 23.471], [8.7, 9.187, 23.472], [2.247, 5.69, 19.892], [0.962, 0.44, 21.706], [6.214, 3.941, 21.706], [0.641, 9.19, 23.518], [6.226, 5.857, 17.93], [9.994, 0.439, 23.098], [7.738, 1.94, 15.819], [1.78, 7.935, 14.942], [2.079, 9.189, 21.992], [7.301, 4.123, 17.833], [8.699, 5.691, 23.474], [7.624, 9.302, 19.717], [8.726, 3.909, 19.272], [5.9, 9.496, 14.785], [5.831, 7.586, 16.591], [7.483, 5.688, 19.883], [9.892, 3.675, 17.529], [9.093, 7.396, 19.481], [3.648, 0.684, 19.306], [8.742, 7.434, 21.514], [3.448, 9.187, 23.464], [8.742, 0.435, 21.515], [0.64, 2.19, 23.519], [8.91, 7.701, 16.214], [10.259, 0.386, 17.807], [4.648, 4.741, 14.431], [6.214, 0.442, 21.706], [3.489, 3.937, 21.508], [0.961, 3.939, 21.703], [4.742, 7.439, 23.093], [2.17, 3.756, 17.791], [7.33, 9.191, 21.999], [2.077, 2.191, 21.991], [2.341, 7.639, 17.855], [5.888, 2.19, 23.52], [7.855, 7.172, 17.892], [9.842, 9.129, 15.121], [5.388, 7.69, 19.081], [4.741, 0.439, 23.092], [9.994, 3.939, 23.097], [6.397, 9.068, 18.039], [2.228, 2.144, 19.872], [0.964, 7.439, 21.705], [6.215, 7.441, 21.708], [3.313, 3.901, 19.404], [4.742, 3.939, 23.092], [5.889, 5.689, 23.52], [7.654, 2.059, 19.774], [1.133, 9.316, 18.301], [4.618, 2.464, 18.943], [7.329, 2.191, 21.998], [3.447, 2.188, 23.462], [3.449, 5.691, 23.463], [0.642, 5.688, 23.518], [9.994, 7.439, 23.097], [10.145, 2.251, 19.567], [3.499, 7.252, 19.399], [3.491, 7.435, 21.507], [2.599, 9.248, 19.821], [10.283, 7.857, 17.706], [8.739, 3.938, 21.515], [7.329, 5.69, 22.0], [5.888, 9.192, 23.519], [0.812, 2.203, 17.901], [2.298, 0.524, 17.844], [1.73, 6.339, 13.541], [5.546, 4.863, 16.205], [7.6, 7.626, 14.562], [7.905, 9.564, 16.852], [8.666, 8.022, 12.702], [0.25, 7.911, 12.984], [1.068, 10.409, 13.794], [5.803, 2.523, 16.866], [4.484, 5.409, 18.774], [7.776, 10.522, 14.92], [5.97, 6.075, 11.473], [9.931, 4.272, 11.504], [5.174, 10.58, 18.122], [0.912, 5.7, 17.458], [9.743, 5.953, 15.781], [9.043, 3.714, 15.19], [2.174, 2.337, 13.344], [6.91, 1.247, 13.178], [4.927, 1.748, 12.859], [0.742, 2.734, 15.59]]}, "notes_on_the_results": {"known_limit": "Where our DFT code holds a lanthanide's 4f shell in the core, it uses pslibrary's PAW files with an added f projector. That projector was set by agreement with VASP, so a repeat in VASP isn't wholly independent. "}, "run_times": ["melt and quench of 2 cells with the learned potential PET-MAD, 64 runs (164 atoms): 2,451 to 6,297 s each on 4 vCPUs (AMD EPYC, Intel Xeon).", "r²SCAN relaxation in our DFT code, 128 runs (164 atoms): 128 to 1,250 s each on 16 vCPUs (AMD EPYC, Intel Xeon).", "HSE06 single point in our DFT code, 4 runs (164 atoms): 422 to 1,020 s each on 16 vCPUs (AMD EPYC, Intel Xeon)."]}